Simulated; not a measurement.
{"formula": "Ba2PtZn7", "space_group": "P-4m2", "property": "Bader charges", "method": {"name": "r²SCAN, with Bader's analysis of the density", "program": "our DFT code", "known_error": "In our tests on over 100 crystals, our DFT code's and VASP's mean charges of an element differed by 0.01 e in the median, and by about 0.3 e at most, in perchlorates, where our DFT code's match a calculation with all the electrons."}, "notes": ["Sites are numbered by element in the order of the structure's list, and are given only where an element's atoms differ by 0.05 e or more.", "A Bader charge is not an oxidation state: in a salt it's usually smaller, and in an alloy it also counts how the atoms share the space.", "Our own script averages the atoms' charges, and gives any maximum of the density on a bond between two like atoms of a non-metal or metalloid to those atoms.", "Electrons between the atoms, as in an electride, count as an atom's unless the density has a maximum there.", "The values leave out spin–orbit coupling."], "values": {"mean_charges_e": {"Ba": 1.24, "Pt": -1.11, "Zn": -0.2}, "charges_of_unlike_sites_e": {"Zn1": -0.06, "Zn2": -0.21, "Zn3": -0.23, "Zn4": -0.38, "Zn5": -0.06}, "mean_basin_volumes_Å3": {"Ba": 26.2, "Pt": 26.3, "Zn": 19.6}}, "structure": {"cell": {"a": 4.474, "c": 10.78}, "sites": [["Ba", "2g", 0, 0.5, 0.2444], ["Pt", "1a", 0, 0, 0], ["Zn", "1b", 0.5, 0.5, 0], ["Zn", "1c", 0.5, 0.5, 0.5], ["Zn", "1d", 0, 0, 0.5], ["Zn", "2g", 0, 0.5, 0.6206], ["Zn", "2g", 0, 0.5, 0.8819]], "relaxed_in": "r²SCAN", "starting_structure": "a calculated one from the Alexandria database"}, "ground_state": {"method": "r²SCAN", "program": "our DFT code", "energy_above_hull_meV_per_atom": 91, "magnetic_order": "none"}, "run_times": {"this_property": ["Our DFT code, r²SCAN single point with Bader charges (10 atoms, 384 k-points): 57 s on 4 vCPUs (Intel Xeon)."]}}